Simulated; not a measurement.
{"formula": "Ti3O5(SO3)", "space_group": "P1", "property": "relaxed structure and formation energy", "method": {"name": "r²SCAN+U (U = 1.4 eV on Ti)", "program": "dft", "known_error": "On oxides and halides with a U in our tests, it missed measured formation enthalpies by 0.03 eV per atom and volumes by 1% on average. Its competing phases and elements may have used any of our builds. Put on one zero, their energies agreed within 0.13 meV per atom in nine of ten, but about one magnetic run in fifty ended in another state."}, "notes": ["A learned potential took the relaxation's first steps, and DFT finished it. No distortion of lower symmetry was looked for, except any that an order of spins or orbitals brings, so the crystal may be unstable against one.", "The hull is built from a list of measured and predicted phases of these elements, in the same method. Most of those were relaxed by a learned potential and then loosely by DFT, which in a few left the potential's cell as it was.", "The energies of the metals with a U, and of O₂, F₂ and Cl₂, each have a shift that is fitted to measured formation enthalpies.", "A label such as Ti1 counts that element's sites, in the structure's order.", "The formation energy is relative to Ti's fitted energy, orthorhombic S₈ and O₂'s fitted energy.", "Our list of phases has no other structure of this formula, so none was compared.", "In our tests on oxides, the gap in r²SCAN with a U missed measured ones by 0.5 eV on average, and was about as often too wide as too narrow."], "structure": {"cell": {"a": 5.14, "b": 5.273, "c": 6.255, "alpha": 86.02, "beta": 78.23, "gamma": 68.89}, "sites": [["Ti", "1a", 0, 0, 0], ["Ti", "1a", 0.1986, 0.9454, 0.5166], ["Ti", "1a", 0.451, 0.3353, 0.7093], ["S", "1a", 0.7917, 0.5389, 0.2192], ["O", "1a", 0.0898, 0.9064, 0.2694], ["O", "1a", 0.2304, 0.7107, 0.7821], ["O", "1a", 0.2583, 0.1803, 0.9127], ["O", "1a", 0.3558, 0.202, 0.4859], ["O", "1a", 0.5664, 0.6159, 0.4375], ["O", "1a", 0.6921, 0.3523, 0.1011], ["O", "1a", 0.7223, 0.7969, 0.084], ["O", "1a", 0.8365, 0.135, 0.705]], "relaxed_in": "r²SCAN+U (U = 1.4 eV on Ti)", "before_relaxation": {"source": "a calculated one from the Alexandria database", "space_group": "P1", "cell": {"a": 5.222, "b": 5.313, "c": 6.341, "alpha": 86.18, "beta": 78, "gamma": 68.46}, "sites": [["Ti", "1a", 0, 0, 0], ["Ti", "1a", 0.1915, 0.948, 0.5163], ["Ti", "1a", 0.4455, 0.334, 0.7067], ["S", "1a", 0.7908, 0.5406, 0.2196], ["O", "1a", 0.092, 0.9101, 0.2653], ["O", "1a", 0.2286, 0.7113, 0.7788], ["O", "1a", 0.2573, 0.1796, 0.9099], ["O", "1a", 0.3458, 0.2049, 0.4855], ["O", "1a", 0.5605, 0.6189, 0.4335], ["O", "1a", 0.6964, 0.3531, 0.0984], ["O", "1a", 0.7279, 0.797, 0.0835], ["O", "1a", 0.83, 0.1358, 0.7006]]}}, "values": {"formation_energy_eV_per_atom": -2.682, "energy_above_hull_meV_per_atom": 128, "band_gap_eV": 2.62, "gap_is_direct": false, "least_direct_gap_eV": 2.73, "density_g_per_cm3": 3.26, "volume_Å3_per_atom": 12.9, "magnetic_order": "none", "dimensions_of_bonding": 3, "is_polar": true, "nearest_neighbours_Å": {"S–O": 1.52, "Ti–O": 1.79}, "neighbours": {"Ti1": "6 O at 1.83 to 2.15 Å [TiO₆ octahedron, uneven bonds, angles 75 to 111°]", "Ti2": "5 O at 1.79 to 2.05 Å", "Ti3": "5 O (4 at 1.79 to 1.93 and 1 at 2.30 Å) [distorted TiO₅ trigonal bipyramid; 1 more O at 2.98 Å]", "S": "3 O (1 at 1.52, 1 at 1.55 and 1 at 1.57 Å)", "O1 and O3": "2 Ti at 1.79 to 1.87 Å (152 to 156° apart)", "O2 and O8": "3 Ti at 1.88 to 2.15 Å", "O4": "2 Ti at 1.79 and 1.83 Å (124° apart)", "O5": "1 S at 1.57 Å and 2 Ti at 2.05 and 2.30 Å", "O6 and O7": "1 S at 1.52 to 1.55 Å and 1 Ti at 2.00 to 2.04 Å (S–O–Ti 114 to 122°)"}, "shortest_distances_of_other_pairs_Å": {"Ti–Ti": 2.99}, "lowest_mixture_of_other_formulas": [{"formula": "TiO2", "space_group": "I4_1/amd", "share_of_atoms": 0.583, "formation_energy_eV_per_atom": -3.301, "structure_is_from": "the Materials Project"}, {"formula": "TiO(SO4)", "space_group": "C2/c", "share_of_atoms": 0.389, "formation_energy_eV_per_atom": -2.274, "structure_is_from": "the Materials Project"}, {"formula": "S", "share_of_atoms": 0.028}], "energy_above_that_mixture_meV_per_atom": 128}, "notes_on_the_results": {"notes": ["Through its 6 O, Ti1 shares an edge with 1 Ti, and corners with 4 Ti (Ti–O–Ti 122 to 156°) and 2 S. Through its 5 O, Ti2 shares edges with 2 Ti, and corners with 3 Ti (Ti–O–Ti 124 to 156°) and 1 S. Through its 5 O, Ti3 shares an edge with 1 Ti, and corners with 5 Ti (Ti–O–Ti 122 to 152°) and 1 S. Through its 3 O, S shares corners with 4 Ti.", "The TiO₂ in the mixture lies 8 meV per atom below its usual form, which is in space group P4_2/mnm (COD 9001681).", "No moments survive from a start with parallel spins.", "Occupations of the d shells' natural orbitals, out of 1 for each spin, with U = 1.4 eV on Ti: Ti1, 0.29, 0.27, 0.18, 0.17, 0.15 in both spins; Ti2, 0.27 × 2, 0.22, 0.18, 0.15 in both spins; Ti3, 0.28, 0.25, 0.22, 0.17 × 2 in both spins.", "The band gap is indirect, from a point near k = (0.06, −0.35, 0.49) to the zone-boundary point k = (0.5, 0.5, 0). The least direct gap lies at the zone-boundary point k = (0.5, 0.5, 0). Here k is in the reciprocal axes of the conventional cell."]}, "run_times": {"relaxation_and_ground_state": ["The learned potential PET-MAD, first guess at the structure, which DFT may not use (12 atoms): 21 s on 4 vCPUs (AMD EPYC).", "r²SCAN+U single point (12 atoms, 75 k-points, spin-polarised): 25 s on 4 vCPUs (AMD EPYC).", "r²SCAN+U single point (12 atoms, 280 k-points): 14 s on 16 vCPUs (AMD EPYC).", "r²SCAN+U relaxation (12 atoms, 75 k-points, 7 steps): 16 s on 16 vCPUs (AMD EPYC).", "r²SCAN+U single point with band energies, 3 runs (12 atoms, 280 k-points): from 11 s (bands at 38 k-points) to 20 s (bands at 231 k-points) on 16 vCPUs (AMD EPYC), summing to 46 s.", "Together these used 23 vCPU-minutes."]}}